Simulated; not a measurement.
{"formula": "NbOCl2", "space_group": "C2/m", "property": "refractive index and optical absorption", "method": {"name": "r²SCAN+rVV10 by independent particles, moved to HSE06's gap, without excitons, local fields, phonons or spin–orbit coupling", "program": "dft", "known_error": "In our tests on 54 crystals with direct gaps over 1.2 eV, it missed the refractive index measured below the gap by 3% on average, while Abbe numbers were about a quarter too high, and absorption near the edge was often only half the measured."}, "notes": ["Local fields would lower the index and the absorption most for light polarised perpendicular to its layers. In our tests on four layered semiconductors, that index less the one within the layers was 0.2 to 0.6 too high, so a large birefringence may be half the real one, and a small one many times too small or of the wrong sign.", "The onsets share the error of HSE06's gap. We have no test on such crystals, and in our tests on other compounds of early transition metals HSE06 was usually wider than the measured gap, mostly an edge of absorption, by 0.4 to 1.0 eV.", "Coordinates of k are in the reciprocal axes of the conventional cell."], "caution": "Some of these results are doubtful; see the notes after them.", "structure": {"cell": {"a": 12.937, "b": 3.83, "c": 6.707, "beta": 105.64}, "sites": [["Nb", "4i", -0.0001, 0, 0.2187], ["O", "4i", 0.4976, 0, 0.2285], ["Cl", "4i", 0.1353, 0, 0.5687], ["Cl", "4i", 0.1562, 0, 0.0828]], "relaxed_in": "r²SCAN+rVV10", "starting_structure": "a calculated one from the Open Quantum Materials Database"}, "values": {"refractive_index_at_long_wavelengths": 2.32, "electronic_permittivity": 5.36, "refractive_index_at_589_nm": 2.47, "refractive_index_at_589_nm_by_polarisation": {"perpendicular to the bc plane": 2.13, "along b": 2.4, "along c": 2.82}, "birefringence_at_long_wavelengths": 0.47, "birefringence_at_589_nm": 0.687, "abbe_number": null, "onset_of_direct_absorption_at_1_per_μm_eV": 2.0, "onset_above_band_gap_eV": 0.36, "onset_of_direct_absorption_at_10_per_μm_eV": 3.41, "direct_absorption_at_589_nm_per_μm": 0.91, "efficiency_of_an_ideal_solar_cell_0.5_μm_thick_by_direct_absorption_percent": 9.0}, "ground_state": {"method": "r²SCAN+rVV10", "program": "dft", "energy_above_hull_meV_per_atom": 0, "magnetic_order": "none"}, "notes_on_the_results": {"notes": ["Every transition is moved up by 0.74 eV, which makes the least direct gap 1.74 eV, as in HSE06. The band gap in HSE06 is 1.64 eV, and without phonons nothing is absorbed between the two.", "The transition across r²SCAN+rVV10's least direct gap, at the zone-boundary point k = (1, 0, −0.5), is forbidden or nearly so: its Kane energy 2|p|²/m is under 0.01 eV. The first transition at that point whose mean Kane energy is 1 eV or more lies 1.82 eV higher.", "Some polarisation reaches 1 per μm at 1.91 eV, and each has done so by 3.48 eV. But they don't all reach it at once until 3.82 eV.", "Up to 9 eV, the mean ε₂, smoothed by 0.1 eV, has peaks of 0.18 at 2.0 eV, 9.7 at 3.6 eV, 5.0 at 5.0 eV and 5.9 at 7.5 eV.", "Light of 589 nm lies above the direct gap, so the index there is the real part of a complex one, which we haven't tested and which can change fast with the wavelength. The mean index rises by 0.1240 from 656 to 486 nm, for an Abbe number of 11.8, which doesn't count, since the crystal absorbs at or near those wavelengths.", "Sunlight (AM1.5G) offers 24.2 mA/cm² above the band gap of 1.64 eV, of which a film 500 nm thick on a mirror, with no reflection at its front, absorbs 7.4 by direct transitions. With only the radiative loss of a perfect absorber with that gap, a film's efficiency would be 9.0%.", "The remaining notes are on the crystal's structure and ground state.", "At its size, the gap in r²SCAN+rVV10 is typically 20 to 40% too narrow, by our tests, and can be under half the real one."]}, "run_times": {"this_property": ["HSE06 single point with band energies (8 atoms, 108 k-points, bands at 6 k-points): 12 s on 16 vCPUs (AMD EPYC).", "r²SCAN+rVV10 single point with independent-particle optics (8 atoms, 225 k-points, 75 bands, k·p interpolation between the k-points): 87 s on 4 vCPUs (Intel Xeon).", "r²SCAN+rVV10 single point with independent-particle optics (8 atoms, 225 k-points, 1 k-point for the optics, 22 empty bands): 31 s on 4 vCPUs (Intel Xeon).", "Together these used 11 vCPU-minutes."]}}